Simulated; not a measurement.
{"formula": "C7H7BO3", "space_group": "C2/c", "property": "Bader charges", "method": {"name": "r²SCAN+rVV10, with Bader's analysis of the density", "program": "our DFT code", "known_error": "In our tests on over 100 crystals, our DFT code's and VASP's mean charges of an element differed by 0.01 e in the median, and by about 0.3 e at most, in perchlorates, where our DFT code's match a calculation with all the electrons."}, "notes": ["Sites are numbered by element in the order of the structure's list, and are given only where an element's atoms differ by 0.05 e or more.", "A Bader charge is not an oxidation state: in a salt it's usually smaller, and in an alloy it also counts how the atoms share the space.", "Our own script averages the atoms' charges, and gives any maximum of the density on a bond between two like atoms of a non-metal or metalloid to those atoms.", "The remaining notes are on the crystal's structure and ground state.", "In a crystal of molecules, the gap in r²SCAN+rVV10 was typically 35 to 45% narrower than by G₀W₀ in our tests."], "values": {"mean_charges_e": {"C": 0.02, "H": 0.23, "B": 2.3, "O": -1.37}, "charges_of_unlike_sites_e": {"C1": -0.05, "C2": -0.61, "C3": 0.95, "C4": -0.03, "C5": -0.07, "C6": -0.02, "C7": -0.01, "H1": 0.64, "H2": 0.09, "H3": 0.09, "H4": 0.64, "H5": 0.05, "H6": 0.08, "H7": 0.06, "O1": -1.45, "O2": -1.45, "O3": -1.2}, "mean_basin_volumes_Å3": {"C": 10.5, "H": 4.9, "B": 2.0, "O": 18.7}}, "structure": {"cell": {"a": 22.455, "b": 3.625, "c": 16.934, "beta": 102.75}, "sites": [["C", "8f", 0.1006, 0.14, 0.3094], ["C", "8f", 0.113, 0.182, 0.3933], ["C", "8f", 0.1275, 0.0541, 0.6834], ["C", "8f", 0.1444, 0.0022, 0.7705], ["C", "8f", 0.1712, 0.0797, 0.4367], ["C", "8f", 0.2022, 0.1025, 0.8155], ["C", "8f", 0.2154, 0.0593, 0.8985], ["H", "8f", 0.0203, 0.5143, 0.077], ["H", "8f", 0.0561, 0.2168, 0.2732], ["H", "8f", 0.0807, -0.0348, 0.6542], ["H", "8f", 0.1115, 0.3042, 0.5527], ["H", "8f", 0.1826, 0.1089, 0.5022], ["H", "8f", 0.2359, 0.2147, 0.785], ["H", "8f", 0.2398, 0.3655, 0.0664], ["B", "8f", 0.063, 0.339, 0.4356], ["O", "8f", 0.0078, 0.4344, 0.3894], ["O", "8f", 0.0727, 0.3859, 0.5179], ["O", "8f", 0.1607, 0.1939, 0.6427]], "relaxed_in": "r²SCAN+rVV10", "starting_structure": "a measured one from the Crystallography Open Database"}, "ground_state": {"method": "r²SCAN+rVV10", "program": "our DFT code", "energy_above_hull_meV_per_atom": 212, "magnetic_order": "none"}, "run_times": {"this_property": ["Our DFT code, r²SCAN+rVV10 single point with Bader charges (72 atoms, 80 k-points): 50 s on 16 vCPUs (Intel Xeon)."]}}